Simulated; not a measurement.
{"material": "amorphous SiO₂/largely crystalline HfO₂ with an oxide layer of 50% Ba and 50% In, at 3.6×10¹⁴ cations/cm²", "family": "thinner and thicker dipole layers between amorphous silica and largely crystalline hafnia", "design": {"dopant": "Ba", "codopant": "In", "share": 50, "cations": 4}, "added_cations_1e14_per_cm2": {"Ba": 1.81, "In": 1.81}, "method": "Learned potentials made this structure. NEP89 quenched the two films, and PET-MAD relaxed them, and then, with every mass set to 25 u, melted the middle of the stack at 5000 K, held it at 3200 K for 4.5 ps, cooled it to 1400 K in 9 ps and then to 100 K, and relaxed it. r²SCAN at 500 eV (PAW, Γ point, dipole correction) then relaxed it for up to 12 steps, towards 0.12 eV/Å. Atoms tagged 0 stayed where the potentials put them, and those tagged 2 moved as one body. The undoped stacks' and crystalline oxides' values were calculated beforehand in the DFT code, with the same PAW files. A threshold shift is the vacuum step of a blank, which is the same stack with a layer of HfO₂, less this stack's. The blank's layer has as many cations as this one. What HSE06 adds to the blank is taken from a blank with eight. No cell was tested for whether bonds still join the silica to the hafnia.", "check_against_measurements": "At this dose the method failed its check. With La, Al and Y, mean shifts from the blank were 0.165 V off, where predicting no shift gives 0.166, though the three came out in the measured order. From the stack with no layer, which wasn't the check's zero, they were 0.05 V off. The measured values were interpolated or scaled from other doses, and the other elements and quantities are unchecked at this one. No measured shift was compared for Ba. No measured shift was compared for In.", "limits": "There is no silicon channel, gate metal or fixed charge, and the layer was put at the interface by hand. The potentials have no explicit long-range electrostatics. PET-MAD's energies favour large dipoles more than r²SCAN's do, so it probably exaggerates differences between layers. The slab's free faces can set its gap. The melt's height is fixed by an assumed volume for each oxide, which the added thickness mostly repeats.", "note": "This is one small glass. Its step scatters from glass to glass by 0.6 to 1.2 V, depending on the layer, so only the mean of many is a prediction. A state's shares are as the DFT code divides it among the atoms, and another division would give other shares.", "zero_of_the_shifts": "The blank only adds HfO₂ to HfO₂, which should shift nothing, yet its vacuum step lies 0.21 ± 0.05 V from that of the stack with no layer, for an unknown cause. So the zero of these shifts is unsure by about that much, and those from the blank were mostly more negative than the measured ones.", "threshold_shift_of_all_cells_V": {"mean": -0.468, "standard_error": 0.082, "cells": 128, "mean_from_the_stack_with_no_layer": -0.255}, "r2SCAN": {"vacuum_step_hafnia_less_silica_eV": -1.809, "slab_gap_eV": 3.509, "highest_filled_state_shares": {"O": 0.95, "Si": 0.03, "Hf": 0.01, "In": 0.01, "Ba": 0.0}, "lowest_empty_state_shares": {"O": 0.39, "Si": 0.0, "Hf": 0.61, "In": 0.0, "Ba": 0.0}, "threshold_shift_V": -0.073, "largest_force_left_eV_per_angstrom": 0.098, "dopants": {"Ba": {"effective_coordination_number": 6.71, "oxygen_bond_angstrom": 2.817, "share_of_its_oxygens_on_Si": 0.6, "share_of_its_oxygens_on_Hf": 0.4}, "In": {"effective_coordination_number": 4.5, "oxygen_bond_angstrom": 2.12, "share_of_its_oxygens_on_Si": 0.38, "share_of_its_oxygens_on_Hf": 0.62}}, "Si_O_Si_bridges": 45, "oxygens_on_one_Si": 6, "O_O_bonds": 0}, "structure_from_the_learned_potentials": {"cell_angstrom": [10.5, 10.5, 28.0], "elements": "O O Si O O O O Si O O O Si O O O Si O Si Si O O O O O O O Si O Si Si O O O Si O O Si O Si O Si O O O O Si O O Si O Si O O O O Si O O Si O O Si Si O O Si Si O Si Si O O O Hf O Hf O Hf Hf Hf Hf Hf O O O O O Hf O O O O O O O Hf O Hf O Hf O Hf O O Hf O Hf O Hf O O O Hf O O O O Hf O O O O O Hf O Hf Hf O O O Hf O Hf O O O O Hf O Hf O O O O O O In O Ba O In O Ba", "tags": "011101100111100111110100110110010101000001100110000011000111101100001101111222121222221211121211222122211122121111222122121211211211111122222121111111111", "positions_angstrom": [[8.967, 6.445, 8.276], [10.273, 10.364, 12.906], [1.437, 3.244, 11.708], [4.987, 6.773, 9.834], [9.405, 0.626, 8.162], [8.41, 6.58, 12.557], [9.355, 4.967, 10.507], [9.169, 3.607, 6.407], [5.308, 5.463, 5.448], [2.987, 5.136, 14.284], [7.596, 9.196, 12.425], [7.476, 7.736, 11.877], [2.415, 10.129, 12.583], [7.286, 8.563, 8.039], [1.901, 3.538, 7.688], [9.676, 1.154, 12.176], [6.176, 2.059, 11.008], [2.023, 4.316, 9.064], [8.784, 0.007, 9.507], [2.804, 9.666, 9.887], [4.008, 9.13, 7.528], [3.597, 4.726, 9.25], [6.119, 5.39, 7.88], [0.86, 5.498, 8.949], [3.593, 7.97, 11.722], [5.951, 2.496, 13.627], [3.455, 10.267, 8.524], [7.442, 4.146, 12.088], [3.372, 9.548, 11.405], [6.698, 5.622, 6.329], [3.082, 10.198, 5.366], [9.402, 8.984, 9.437], [2.336, 0.606, 7.7], [1.046, 9.462, 13.353], [7.866, 4.524, 5.982], [0.259, 2.356, 12.285], [9.377, 0.523, 6.535], [7.292, 7.122, 5.973], [1.704, 3.716, 6.086], [3.676, 7.601, 5.233], [1.979, 0.696, 6.105], [9.518, 0.871, 10.614], [5.964, 7.159, 12.287], [3.804, 6.419, 7.412], [4.608, 0.813, 9.046], [2.951, 4.636, 12.766], [8.226, 1.636, 12.732], [8.884, 2.026, 6.082], [8.414, 7.812, 8.95], [9.402, 3.874, 7.992], [4.685, 5.792, 8.604], [0.396, 0.261, 5.957], [1.592, 3.152, 10.111], [1.514, 4.883, 12.008], [2.661, 4.949, 5.523], [9.754, 5.168, 8.897], [0.123, 4.007, 5.724], [9.698, 4.68, 13.385], [6.92, 2.626, 12.384], [4.182, 5.381, 11.999], [7.621, 7.396, 10.295], [7.172, 8.71, 6.405], [8.829, 5.056, 12.082], [2.882, 3.011, 12.5], [8.358, 9.813, 6.036], [4.127, 9.036, 5.912], [3.829, 6.07, 5.83], [2.122, 2.226, 5.529], [4.661, 6.815, 11.408], [5.731, 0.696, 10.262], [5.762, 9.239, 5.739], [7.147, 0.095, 9.691], [9.688, 4.82, 17.015], [7.272, 3.086, 17.121], [2.087, 2.009, 17.086], [3.904, 9.4, 21.233], [0.402, 5.519, 22.712], [2.151, 1.563, 22.336], [3.726, 8.46, 17.258], [7.399, 4.156, 21.243], [5.663, 5.553, 18.677], [2.152, 6.816, 22.341], [9.142, 5.566, 20.761], [7.404, 7.964, 22.767], [9.139, 0.315, 20.749], [0.401, 7.961, 22.763], [3.91, 9.638, 19.104], [0.401, 4.153, 21.238], [7.437, 9.622, 19.08], [3.712, 7.708, 15.454], [7.334, 1.592, 18.722], [5.654, 8.285, 20.952], [0.237, 7.021, 15.598], [2.15, 5.565, 20.757], [1.815, 7.441, 17.763], [0.433, 8.706, 16.782], [7.399, 2.711, 22.765], [7.401, 9.402, 21.233], [9.148, 3.039, 20.949], [9.067, 5.774, 18.628], [9.15, 8.286, 20.949], [0.4, 9.401, 21.234], [7.396, 0.269, 22.707], [7.456, 4.316, 18.916], [7.657, 8.391, 17.272], [0.387, 9.769, 18.975], [9.147, 1.565, 22.335], [5.65, 3.039, 20.951], [2.091, 0.554, 18.655], [5.653, 5.568, 20.759], [3.929, 1.643, 18.889], [7.643, 4.203, 15.586], [0.448, 3.231, 17.538], [5.553, 1.844, 16.91], [3.903, 0.266, 22.706], [2.153, 3.036, 20.946], [0.402, 2.709, 22.758], [9.148, 0.614, 18.585], [5.648, 0.316, 20.747], [3.902, 7.96, 22.763], [5.412, 4.405, 17.066], [2.152, 8.286, 20.949], [7.173, 6.822, 18.498], [5.653, 6.815, 22.345], [5.699, 9.367, 17.076], [3.85, 3.019, 17.477], [5.649, 1.562, 22.336], [9.508, 7.536, 17.925], [3.895, 4.337, 19.147], [0.393, 0.268, 22.706], [5.674, 0.402, 18.569], [9.201, 2.194, 17.11], [2.302, 5.768, 18.644], [9.095, 9.853, 16.916], [1.026, 9.49, 14.974], [0.384, 1.828, 18.988], [7.398, 5.519, 22.723], [9.15, 6.816, 22.345], [3.898, 2.708, 22.765], [3.902, 4.152, 21.24], [2.148, 0.313, 20.753], [0.436, 4.671, 19.134], [3.901, 5.518, 22.715], [4.158, 6.821, 18.424], [2.223, 4.466, 17.176], [1.087, 7.915, 12.921], [1.993, 6.967, 14.495], [7.637, 7.25, 15.661], [5.746, 5.409, 14.467], [4.877, 10.281, 11.395], [9.121, 5.748, 15.085], [2.258, 9.824, 17.097], [6.151, 10.403, 14.02]]}, "structure_after_r2SCAN": {"cell_angstrom": [10.5, 10.5, 28.0], "elements": "O O Si O O O O Si O O O Si O O O Si O Si Si O O O O O O O Si O Si Si O O O Si O O Si O Si O Si O O O O Si O O Si O Si O O O O Si O O Si O O Si Si O O Si Si O Si Si O O O Hf O Hf O Hf Hf Hf Hf Hf O O O O O Hf O O O O O O O Hf O Hf O Hf O Hf O O Hf O Hf O Hf O O O Hf O O O O Hf O O O O O Hf O Hf Hf O O O Hf O Hf O O O O Hf O Hf O O O O O O In O Ba O In O Ba", "tags": "011101100111100111110100110110010101000001100110000011000111101100001101111222121222221211121211222122211122121111222122121211211211111122222121111111111", "positions_angstrom": [[8.967, 6.445, 8.276], [10.396, 10.432, 13.042], [1.555, 3.25, 11.716], [5.02, 6.819, 9.797], [9.405, 0.626, 8.162], [8.46, 6.518, 12.548], [9.353, 4.93, 10.465], [9.169, 3.607, 6.407], [5.308, 5.463, 5.448], [3.306, 5.172, 14.18], [7.734, 9.169, 12.468], [7.567, 7.722, 11.901], [2.534, 10.157, 12.533], [7.286, 8.563, 8.039], [1.901, 3.538, 7.688], [9.779, 1.15, 12.2], [6.196, 2.017, 11.044], [2.027, 4.326, 9.058], [8.836, -0.007, 9.517], [2.847, 9.611, 9.881], [4.008, 9.13, 7.528], [3.602, 4.738, 9.252], [6.119, 5.39, 7.88], [0.86, 5.498, 8.949], [3.662, 7.913, 11.764], [6.043, 2.511, 13.656], [3.455, 10.267, 8.524], [7.513, 4.11, 12.092], [3.45, 9.492, 11.378], [6.698, 5.622, 6.329], [3.082, 10.198, 5.366], [9.43, 8.967, 9.415], [2.336, 0.606, 7.7], [1.193, 9.502, 13.334], [7.866, 4.524, 5.982], [0.378, 2.343, 12.273], [9.377, 0.523, 6.535], [7.292, 7.122, 5.973], [1.704, 3.716, 6.086], [3.676, 7.601, 5.233], [1.979, 0.696, 6.105], [9.617, 0.779, 10.656], [6.042, 7.187, 12.294], [3.804, 6.419, 7.412], [4.608, 0.813, 9.046], [3.191, 4.583, 12.702], [8.314, 1.635, 12.722], [8.884, 2.026, 6.082], [8.414, 7.812, 8.95], [9.402, 3.874, 7.992], [4.685, 5.792, 8.604], [0.396, 0.261, 5.957], [1.627, 3.16, 10.114], [1.732, 4.889, 12.0], [2.661, 4.949, 5.523], [9.754, 5.168, 8.897], [0.123, 4.007, 5.724], [9.915, 4.624, 13.192], [6.99, 2.586, 12.386], [4.4, 5.298, 11.875], [7.655, 7.41, 10.312], [7.172, 8.71, 6.405], [8.898, 5.024, 12.03], [3.015, 2.96, 12.477], [8.358, 9.813, 6.036], [4.127, 9.036, 5.912], [3.829, 6.07, 5.83], [2.122, 2.226, 5.529], [4.777, 6.797, 11.385], [5.764, 0.673, 10.241], [5.762, 9.239, 5.739], [7.199, 0.103, 9.701], [10.324, 4.597, 16.832], [7.897, 2.84, 16.917], [2.741, 1.763, 16.922], [4.566, 9.156, 21.057], [1.065, 5.275, 22.537], [2.813, 1.32, 22.16], [4.334, 8.234, 17.068], [8.062, 3.912, 21.067], [6.323, 5.29, 18.508], [2.814, 6.572, 22.165], [9.804, 5.323, 20.585], [8.066, 7.72, 22.592], [9.802, 0.072, 20.574], [1.064, 7.718, 22.587], [4.56, 9.382, 18.924], [1.064, 3.909, 21.062], [8.055, 9.391, 18.934], [4.205, 7.745, 15.176], [7.959, 1.36, 18.558], [6.317, 8.042, 20.776], [0.797, 6.877, 15.471], [2.813, 5.322, 20.581], [2.462, 7.213, 17.632], [1.015, 8.491, 16.709], [8.062, 2.467, 22.589], [8.063, 9.158, 21.057], [9.81, 2.796, 20.773], [9.708, 5.523, 18.46], [9.813, 8.042, 20.773], [1.063, 9.157, 21.058], [8.058, 0.025, 22.531], [8.112, 4.072, 18.729], [8.252, 8.159, 17.15], [1.031, 9.534, 18.814], [9.81, 1.322, 22.159], [6.312, 2.796, 20.775], [2.738, 0.327, 18.487], [6.315, 5.324, 20.583], [4.588, 1.402, 18.725], [8.218, 3.988, 15.427], [1.091, 2.988, 17.344], [6.188, 1.546, 16.704], [4.565, 0.022, 22.53], [2.816, 2.793, 20.77], [1.064, 2.466, 22.582], [9.772, 0.402, 18.421], [6.311, 0.073, 20.571], [4.564, 7.717, 22.587], [6.056, 4.121, 16.914], [2.814, 8.043, 20.773], [7.808, 6.583, 18.381], [6.316, 6.571, 22.17], [6.317, 9.131, 16.904], [4.502, 2.761, 17.301], [6.312, 1.318, 22.16], [10.116, 7.308, 17.818], [4.552, 4.089, 18.978], [1.056, 0.025, 22.53], [6.315, 0.156, 18.396], [9.833, 1.966, 16.947], [2.964, 5.515, 18.446], [9.684, 9.622, 16.809], [1.41, 9.454, 14.935], [1.03, 1.598, 18.802], [8.061, 5.276, 22.547], [9.813, 6.573, 22.169], [4.561, 2.465, 22.589], [4.564, 3.909, 21.064], [2.811, 0.07, 20.577], [1.092, 4.417, 18.945], [4.564, 5.275, 22.539], [4.829, 6.519, 18.078], [2.892, 4.216, 16.995], [1.163, 7.974, 12.832], [2.44, 7.087, 14.193], [8.162, 6.988, 15.589], [6.175, 5.257, 14.375], [4.966, 10.19, 11.348], [9.657, 5.594, 14.982], [2.885, 9.605, 16.939], [6.204, 10.347, 14.041]]}, "run_times": ["melt and quench of 2 cells with the learned potential PET-MAD, 64 runs (153 atoms): 2,117 to 4,718 s each on 4 vCPUs (AMD EPYC, Intel Xeon).", "r²SCAN relaxation, 128 runs (153 atoms): 93 to 873 s each on 16 vCPUs (AMD EPYC, Intel Xeon).", "HSE06 single point, 4 runs (153 atoms): 339 to 853 s each on 16 vCPUs (AMD EPYC, Intel Xeon)."]}